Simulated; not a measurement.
{"material": "HfO2 with N on 6.25% of the anion sites and compensating vacancies on 3.12% of the O sites, stress-free", "wanted": "its permittivity, stiffness and piezoelectric constants", "series": ["HfO2 with 2n N on anion sites and n anion vacancies, in a cell of 32 formula units, stress-free: the number n changes", "Fluorite oxides with 4 N on anion sites and 2 anion vacancies, in a cell of 32 formula units, stress-free: the host changes"], "method": "Plane-wave PAW DFT in our DFT code, at 0 K, in a neutral periodic cell of 32 formula units, Hf32O58N4, with a smooth cutoff centred at 570 eV (510 in HSE06). Structures were searched with the learned potential PET-MAD, and relaxed on the forces of r²SCAN+rVV10. Vacancies and guest anions are on the lowest sites that a search of each stress-free phase found. The search for the tetragonal phase leans against forms in which Hf and Zr lose their eighth bond, so such a form can lie lower. The cell's edges are relaxed and its angles held, but for the monoclinic one. Values in r²SCAN, PBEsol, LDA and HSE06 are each relaxed again in that functional, on its own lattice. Gaps are between the last filled and the first empty level on four k-points that include Γ, after a search for lower electronic states. Optical permittivities and Born charges are by perturbation theory, on k-points that our DFT code refines. The ions' harmonic response, the stiffness and the Berry phases are by finite differences on the k-point (¼, ¼, ¼), and in HSE06 on those four points.", "definitions": "Permittivities are relative and at fixed strain, stiffnesses are at fixed field, and piezoelectric constants are the proper ones. All are those of one domain, with no part from moving walls, hopping defects or a change of phase. Axes 1, 2 and 3 are x, y and z, which lie along or near each cell's a, b and c. In the polar phase a is the long axis, and c points along the polarisation as counted from the fluorite structure. The tetragonal phase has a cell like the fluorite's, and its fourfold axis is that of its largest shift, which is usually a. d33f is along c, with the plane across it clamped. A mean is a third of the trace. The effective polar frequency is that at which one vibration with all the Born charges' strength would give the ions' part of the permittivity. The shifts are means along axis 3, for a field or a strain along it, and linearity is tested only there. Coordinations are Hoppe's effective ones.", "known_errors": ["Mean errors of r²SCAN+rVV10 against measurements at room temperature, with marks that were set beforehand: monoclinic and polar fluorites' static permittivity, 17% on 4 values (mark 25%); bulk yttria-stabilised zirconia's static permittivity, 21% on 4 values (mark 20%) and 44% on 1 change with doping, which misses; doped tetragonal and cubic films' static permittivity, 41% on 6 values (mark 25%), which misses; yttria-stabilised zirconia's optical permittivity, 9% on 1 value (mark 10%).", "For HfO2 and its alloys alone, the sizes were off by these amounts: static permittivity −31 to +145% (8 values).", "For ZrO2 and its alloys alone, the sizes were off by these amounts: static permittivity −11 to +27% (6 values); optical permittivity +9% (1 value).", "Laboratories differ by up to about half on these permittivities. Stiffnesses, piezoelectric constants, strained films and uncompensated vacancies weren't checked against measurements.", "Against denser k-meshes, in one or two doped cells, the semilocal permittivities, stiffnesses and e33 moved by 0.2% at most, and the shears' e by under 2%, but the one k-point splits tetragonal HfO2's two equal principal values by up to 6%.", "In 16 polar cells VASP, along our DFT code's patterns of shifts, differed on average by 2.9% in the ions' part of ε33, 3.7% in e33 and 0.6% in C33.", "In 3 doped hafnias, the standard deviation between two or three quasi-random arrangements was 0 to 2% in the monoclinic phase's mean static permittivity, 1 to 5% in the polar one's, 18 to 39% in the tetragonal one's and 7 to 43% in e33.", "In 5 doped zirconias, the standard deviation between two or three quasi-random arrangements was 0 to 1% in the monoclinic phase's mean static permittivity, 1 to 10% in the polar one's, 2 to 7% in the tetragonal one's and 3 to 32% in e33."], "doubts": ["Some of these results are doubtful; see the notes after them."], "phases": {"polar orthorhombic (Pca2₁)": {"mean_static_permittivity": {"r²SCAN+rVV10": 24.1, "r²SCAN": 24.5, "PBEsol": 25.3, "LDA": 25.3, "HSE06": 23.7}, "static_permittivity_11_22_33": {"r²SCAN+rVV10": [19.9, 24.7, 27.8], "r²SCAN": [20.4, 25.4, 27.6], "PBEsol": [21.1, 26.6, 28.2], "LDA": [20.3, 26.0, 29.8], "HSE06": [19.6, 24.3, 27.2]}, "mean_optical_permittivity": {"r²SCAN+rVV10": 4.91, "r²SCAN": 4.88, "PBEsol": 5.33, "LDA": 5.36, "HSE06": 4.58}, "e33_C_per_m2": {"r²SCAN+rVV10": -0.41, "r²SCAN": -0.39, "PBEsol": -0.45, "LDA": -0.3, "HSE06": -0.37}, "e31_C_per_m2": {"r²SCAN+rVV10": -0.42, "r²SCAN": -0.83, "PBEsol": -0.48, "LDA": 0.36, "HSE06": -0.77}, "e32_C_per_m2": {"r²SCAN+rVV10": -0.94, "r²SCAN": -0.95, "PBEsol": -0.89, "LDA": -0.82, "HSE06": -0.89}, "e15_C_per_m2": {"r²SCAN+rVV10": -0.06, "r²SCAN": -0.12, "PBEsol": -0.06, "LDA": 0.02, "HSE06": -0.12}, "e24_C_per_m2": {"r²SCAN+rVV10": 0.94, "r²SCAN": 0.89, "PBEsol": 0.96, "LDA": 1.12, "HSE06": 0.81}, "d33_pm_per_V": {"r²SCAN+rVV10": -0.2, "r²SCAN": 0.1, "PBEsol": -0.3, "LDA": -0.4, "HSE06": 0.1}, "d31_pm_per_V": {"r²SCAN+rVV10": 0.0, "r²SCAN": -1.5, "PBEsol": -0.3, "LDA": 2.5, "HSE06": -1.4}, "d32_pm_per_V": {"r²SCAN+rVV10": -2.1, "r²SCAN": -1.7, "PBEsol": -1.9, "LDA": -2.6, "HSE06": -1.6}, "d15_pm_per_V": {"r²SCAN+rVV10": -0.7, "r²SCAN": -1.4, "PBEsol": -0.8, "LDA": 0.2, "HSE06": -1.6}, "d24_pm_per_V": {"r²SCAN+rVV10": 11.6, "r²SCAN": 11.1, "PBEsol": 12.7, "LDA": 14.9, "HSE06": 9.8}, "d33f_pm_per_V": {"r²SCAN+rVV10": -0.87, "r²SCAN": -0.85, "PBEsol": -1.01, "LDA": -0.54, "HSE06": -0.78}, "C11_C22_C33_GPa": {"r²SCAN+rVV10": [382, 437, 433], "r²SCAN": [365, 431, 430], "PBEsol": [365, 415, 412], "LDA": [388, 440, 432], "HSE06": [360, 437, 433]}, "C23_C13_C12_GPa": {"r²SCAN+rVV10": [145, 116, 151], "r²SCAN": [141, 108, 141], "PBEsol": [140, 115, 146], "LDA": [152, 126, 163], "HSE06": [140, 104, 138]}, "C44_C55_C66_GPa": {"r²SCAN+rVV10": [82, 85, 114], "r²SCAN": [81, 80, 110], "PBEsol": [77, 79, 107], "LDA": [78, 85, 114], "HSE06": [84, 79, 110]}, "Hill_bulk_and_shear_moduli_GPa": {"r²SCAN+rVV10": [230, 109], "r²SCAN": [221, 107], "PBEsol": [220, 102], "LDA": [237, 107], "HSE06": [220, 108]}, "gap_eV": {"r²SCAN+rVV10": 3.88, "r²SCAN": 3.88, "PBEsol": 3.41, "LDA": 3.41, "HSE06": 4.83}, "lattice_constants_A": {"r²SCAN+rVV10": [5.193, 5.042, 5.061], "r²SCAN": [5.211, 5.053, 5.075], "PBEsol": [5.19, 5.041, 5.058], "LDA": [5.142, 5.002, 5.016], "HSE06": [5.207, 5.056, 5.076]}, "what_explains_them_in_r²SCAN+rVV10": {"volume_per_cation_site_A3": 33.13, "density_g_per_cm3": 10.487, "by_element": {"Hf": {"coordination": 6.6, "bond_A": 2.132, "bader_charge_e": 2.71, "mean_born_charge_e": 5.16, "shift_against_O_pm_per_MV_per_cm": 0.93, "shift_against_O_pm_per_percent_of_strain": -0.53}, "O": {"coordination": 3.4, "bond_A": 2.13, "bader_charge_e": -1.37, "mean_born_charge_e": -2.63}, "N": {"coordination": 3.7, "bond_A": 2.159, "bader_charge_e": -1.8, "mean_born_charge_e": -3.16, "shift_against_O_pm_per_MV_per_cm": -0.22, "shift_against_O_pm_per_percent_of_strain": -0.78}}, "largest_shear_stress_that_the_held_shape_leaves_GPa": 0.5, "anions'_mean_polar_shift_A": 0.233, "vacancies'_and_guest_anions'_sites": [{"what": "anion vacancy", "bonded_sites": ["Hf", "Hf", "Hf"], "nearest_vacancy_A": 3.0}, {"what": "N", "bonded_sites": ["Hf", "Hf", "Hf"], "nearest_vacancy_A": 2.7}, {"what": "N", "bonded_sites": ["Hf", "Hf", "Hf", "Hf"], "nearest_vacancy_A": 2.5}, {"what": "N", "bonded_sites": ["Hf", "Hf", "Hf", "Hf"], "nearest_vacancy_A": 2.5}, {"what": "N", "bonded_sites": ["Hf", "Hf", "Hf"], "nearest_vacancy_A": 2.7}, {"what": "anion vacancy", "bonded_sites": ["Hf", "Hf", "Hf"], "nearest_vacancy_A": 3.0}], "effective_polar_frequency_per_cm": 288, "ions'_part_of_the_permittivity_33": {"linear": 22.9, "between fields of ±1 MV/cm": 23.2}, "with_the_ions_clamped": {"e33_C_per_m2": 0.54, "C33_GPa": 468}, "ions'_part_of_e33_C_per_m2": {"linear": -0.95, "between strains of ±0.5%": -0.95}}}, "tetragonal (P4₂/nmc)": {"mean_static_permittivity": {"r²SCAN+rVV10": 31.6, "r²SCAN": 31.4, "PBEsol": 36.7, "LDA": 32.7, "HSE06": 29.2}, "static_permittivity's_principal_values": {"r²SCAN+rVV10": [21.3, 33.6, 39.9], "r²SCAN": [20.6, 35.8, 37.9], "PBEsol": [22.4, 36.9, 50.7], "LDA": [22.4, 34.8, 41.1], "HSE06": [20.3, 33.0, 34.4]}, "mean_optical_permittivity": {"r²SCAN+rVV10": 4.92, "r²SCAN": 4.88, "PBEsol": 5.33, "LDA": 5.37, "HSE06": 4.58}, "Hill_bulk_and_shear_moduli_GPa": {"r²SCAN+rVV10": [210, 74]}, "gap_eV": {"r²SCAN+rVV10": 4.25, "r²SCAN": 4.27, "PBEsol": 3.75, "LDA": 3.7, "HSE06": 5.28}, "lattice_constants_A": {"r²SCAN+rVV10": [5.128, 5.078, 5.059], "r²SCAN": [5.154, 5.093, 5.07], "PBEsol": [5.123, 5.078, 5.058], "LDA": [5.07, 5.033, 5.015], "HSE06": [5.148, 5.093, 5.071]}, "share_of_Hf_and_Zr_with_eight_bonds_of_those_that_vacancies_allow": {"r²SCAN+rVV10": 0.58, "r²SCAN": 0.5, "PBEsol": 0.54, "LDA": 0.58, "HSE06": 0.54}, "what_explains_them_in_r²SCAN+rVV10": {"volume_per_cation_site_A3": 32.94, "density_g_per_cm3": 10.549, "by_element": {"Hf": {"coordination": 6.7, "bond_A": 2.142, "bader_charge_e": 2.71, "mean_born_charge_e": 5.18, "shift_against_O_pm_per_MV_per_cm": 1.18}, "O": {"coordination": 3.5, "bond_A": 2.142, "bader_charge_e": -1.37, "mean_born_charge_e": -2.64}, "N": {"coordination": 3.9, "bond_A": 2.166, "bader_charge_e": -1.8, "mean_born_charge_e": -3.19, "shift_against_O_pm_per_MV_per_cm": 0.49}}, "largest_shear_stress_that_the_held_shape_leaves_GPa": 1.7, "anions'_mean_tetragonal_shift_along_a_b_c_A": [0.22, 0.01, 0.02], "vacancies'_and_guest_anions'_sites": [{"what": "N", "bonded_sites": ["Hf", "Hf", "Hf", "Hf"], "nearest_vacancy_A": 2.6}, {"what": "N", "bonded_sites": ["Hf", "Hf", "Hf", "Hf"], "nearest_vacancy_A": 2.6}, {"what": "N", "bonded_sites": ["Hf", "Hf", "Hf", "Hf"], "nearest_vacancy_A": 2.6}, {"what": "anion vacancy", "bonded_sites": ["Hf", "Hf", "Hf", "Hf"], "nearest_vacancy_A": 5.7}, {"what": "N", "bonded_sites": ["Hf", "Hf", "Hf", "Hf"], "nearest_vacancy_A": 2.6}, {"what": "anion vacancy", "bonded_sites": ["Hf", "Hf", "Hf", "Hf"], "nearest_vacancy_A": 5.7}], "effective_polar_frequency_per_cm": 245, "ions'_part_of_the_permittivity_33": {"linear": 29.1, "between fields of ±1 MV/cm": 29.0}}}, "monoclinic (P2₁/c)": {"mean_static_permittivity": {"r²SCAN+rVV10": 17.2, "r²SCAN": 17.6, "PBEsol": 18.2, "LDA": 17.4, "HSE06": 16.9}, "static_permittivity's_principal_values": {"r²SCAN+rVV10": [15.0, 18.0, 18.6], "r²SCAN": [15.4, 18.4, 19.0], "PBEsol": [15.9, 18.9, 19.7], "LDA": [15.1, 18.1, 18.8], "HSE06": [15.0, 17.6, 18.2]}, "mean_optical_permittivity": {"r²SCAN+rVV10": 4.7, "r²SCAN": 4.68, "PBEsol": 5.1, "LDA": 5.13, "HSE06": 4.38}, "Hill_bulk_and_shear_moduli_GPa": {"r²SCAN+rVV10": [221, 103]}, "gap_eV": {"r²SCAN+rVV10": 3.63, "r²SCAN": 3.67, "PBEsol": 3.26, "LDA": 3.2, "HSE06": 4.6}, "lattice_constants_A": {"r²SCAN+rVV10": [5.287, 5.116, 5.17], "r²SCAN": [5.305, 5.133, 5.177], "PBEsol": [5.285, 5.117, 5.169], "LDA": [5.235, 5.071, 5.133], "HSE06": [5.305, 5.142, 5.174]}, "what_explains_them_in_r²SCAN+rVV10": {"angles_deg": [90.0, 90.0, 99.5], "volume_per_cation_site_A3": 34.47, "density_g_per_cm3": 10.079, "by_element": {"Hf": {"coordination": 6.6, "bond_A": 2.125, "bader_charge_e": 2.69, "mean_born_charge_e": 5.06, "shift_against_O_pm_per_MV_per_cm": 0.5}, "O": {"coordination": 3.4, "bond_A": 2.127, "bader_charge_e": -1.36, "mean_born_charge_e": -2.58}, "N": {"coordination": 3.8, "bond_A": 2.117, "bader_charge_e": -1.76, "mean_born_charge_e": -3.11, "shift_against_O_pm_per_MV_per_cm": 0.04}}, "largest_shear_stress_that_the_held_shape_leaves_GPa": 1.1, "vacancies'_and_guest_anions'_sites": [{"what": "N", "bonded_sites": ["Hf", "Hf", "Hf", "Hf"], "nearest_vacancy_A": 4.0}, {"what": "anion vacancy", "bonded_sites": ["Hf", "Hf", "Hf"], "nearest_vacancy_A": 5.6}, {"what": "N", "bonded_sites": ["Hf", "Hf", "Hf", "Hf"], "nearest_vacancy_A": 2.5}, {"what": "N", "bonded_sites": ["Hf", "Hf", "Hf", "Hf"], "nearest_vacancy_A": 2.5}, {"what": "anion vacancy", "bonded_sites": ["Hf", "Hf", "Hf"], "nearest_vacancy_A": 5.6}, {"what": "N", "bonded_sites": ["Hf", "Hf", "Hf", "Hf"], "nearest_vacancy_A": 4.0}], "effective_polar_frequency_per_cm": 350, "ions'_part_of_the_permittivity_33": {"linear": 13.2, "between fields of ±1 MV/cm": 13.2}}}}, "changes": {"from": "HfO2, stress-free", "the polar phase's mean static permittivity": {"r²SCAN+rVV10": 3.2, "r²SCAN": 2.9, "PBEsol": 3.0, "LDA": 4.2, "HSE06": 2.9, "methods_agree_on_the_sign": "yes"}, "the polar phase's e33, in C/m²": {"r²SCAN+rVV10": 0.99, "r²SCAN": 0.88, "PBEsol": 0.89, "LDA": 1.17, "HSE06": 0.93, "methods_agree_on_the_sign": "yes"}, "the polar phase's d33 with its plane clamped, in pm/V": {"r²SCAN+rVV10": 2.55, "r²SCAN": 2.25, "PBEsol": 2.41, "LDA": 3.1, "HSE06": 2.33, "methods_agree_on_the_sign": "yes"}, "the tetragonal phase's mean static permittivity": {"r²SCAN+rVV10": -48.0, "r²SCAN": -90.7, "PBEsol": -48.7, "LDA": -23.5, "HSE06": -52.1, "methods_agree_on_the_sign": "yes"}, "the monoclinic phase's mean static permittivity": {"r²SCAN+rVV10": -0.1, "r²SCAN": 0.0, "PBEsol": 0.0, "LDA": -0.1, "HSE06": -0.1, "methods_agree_on_the_sign": "too close to tell"}}, "r²SCAN+rVV10_structure_of_the_polar_phase": {"cell_A": [[10.386, 0.0, 0.0], [0.0, 10.085, 0.0], [0.0, 0.0, 10.122]], "fractional_positions": {"Hf": "0.9888 0.9917 0.0016; 0.9833 0.9921 0.5026; 0.0168 0.7600 0.7593; 0.0064 0.7651 0.2468; 0.9761 0.4788 0.9958; 0.0019 0.4891 0.5023; 0.0167 0.2542 0.7473; 0.0092 0.2617 0.2519; 0.7676 0.9927 0.7515; 0.7633 0.9958 0.2499; 0.7465 0.7549 0.0102; 0.7352 0.7584 0.5054; 0.7660 0.4961 0.7445; 0.7584 0.4904 0.2401; 0.7290 0.2556 0.9970; 0.7426 0.2680 0.4907; 0.4886 0.9936 0.9991; 0.4841 0.9917 0.5003; 0.5198 0.7609 0.7531; 0.5185 0.7571 0.2539; 0.4790 0.4896 0.0019; 0.4839 0.4918 0.5021; 0.5171 0.2583 0.7445; 0.5100 0.2572 0.2524; 0.2678 0.9926 0.7471; 0.2602 0.9842 0.2465; 0.2517 0.7655 0.9973; 0.2244 0.7525 0.4968; 0.2607 0.4963 0.7525; 0.2561 0.4945 0.2586; 0.2327 0.2572 0.0004; 0.2374 0.2524 0.4968", "O": "0.8703 0.8557 0.8797; 0.8853 0.8571 0.6286; 0.8664 0.8521 0.3757; 0.8798 0.8750 0.1267; 0.9237 0.5951 0.8341; 0.8317 0.5976 0.5708; 0.8619 0.3583 0.8714; 0.8901 0.3584 0.6247; 0.8734 0.3497 0.1147; 0.9349 0.0891 0.8208; 0.8170 0.0945 0.5715; 0.9282 0.0946 0.3262; 0.8146 0.0936 0.0686; 0.6220 0.8952 0.8774; 0.6349 0.8952 0.6267; 0.6164 0.8938 0.3760; 0.6370 0.8896 0.1264; 0.6832 0.6579 0.8310; 0.5743 0.6541 0.5821; 0.6856 0.6556 0.3323; 0.5834 0.6468 0.0829; 0.6107 0.3972 0.8712; 0.6390 0.3946 0.6199; 0.6086 0.3939 0.3725; 0.6282 0.3919 0.1215; 0.6836 0.1608 0.8183; 0.5673 0.1615 0.5659; 0.6830 0.1657 0.3162; 0.5636 0.1598 0.0721; 0.3723 0.8615 0.8724; 0.3871 0.8552 0.6254; 0.3615 0.8500 0.3727; 0.3951 0.8564 0.1237; 0.4232 0.6020 0.8341; 0.3211 0.5941 0.5794; 0.4226 0.5960 0.3293; 0.3127 0.5963 0.0860; 0.3618 0.3615 0.8747; 0.3852 0.3579 0.6255; 0.3647 0.3566 0.3756; 0.3772 0.3538 0.1247; 0.4355 0.0931 0.8195; 0.3180 0.0871 0.5700; 0.4309 0.0869 0.3201; 0.3129 0.0845 0.0654; 0.1238 0.8976 0.8708; 0.1334 0.8896 0.6241; 0.1144 0.8974 0.3765; 0.1661 0.6460 0.8586; 0.0800 0.6462 0.6068; 0.1133 0.3884 0.8720; 0.1397 0.3885 0.6236; 0.1194 0.3769 0.3779; 0.1248 0.4042 0.1241; 0.1861 0.1596 0.8199; 0.0702 0.1557 0.5725; 0.1814 0.1541 0.3164; 0.0656 0.1622 0.0711", "N": "0.8811 0.6195 0.1199; 0.8718 0.3877 0.3679; 0.1293 0.8636 0.1222; 0.1266 0.6305 0.3457"}}, "notes_on_the_results": {"doubts": ["In every method the tetragonal cell has distorted with the cell's own period, and only 50 to 58% of the Hf and Zr that could have eight bonds keep them. That can halve its permittivity."]}, "run_times": ["one phase's search with PET-MAD, and its r²SCAN+rVV10 relaxations in our DFT code, 6 runs (94 atoms): 1,126 to 5,388 s each on 8 vCPUs (AMD EPYC).", "r²SCAN+rVV10 relaxations and responses to fields and strains, for 3 phases, in our DFT code (94 atoms): 4,455 s on 16 vCPUs (AMD EPYC).", "the phases relaxed again in r²SCAN, in our DFT code, with steps from PET-MAD (94 atoms): 210 s on 8 vCPUs (AMD EPYC).", "r²SCAN relaxations and responses to fields and strains, for 3 phases, in our DFT code (94 atoms): 2,039 s on 16 vCPUs (AMD EPYC).", "the phases relaxed again in PBEsol, in our DFT code, with steps from PET-MAD (94 atoms): 162 s on 8 vCPUs (AMD EPYC).", "PBEsol relaxations and responses to fields and strains, for 3 phases, in our DFT code (94 atoms): 1,262 s on 16 vCPUs (AMD EPYC).", "the phases relaxed again in LDA, in our DFT code, with steps from PET-MAD (94 atoms): 207 s on 8 vCPUs (AMD EPYC).", "LDA relaxations and responses to fields and strains, for 3 phases, in our DFT code (94 atoms): 1,620 s on 16 vCPUs (AMD EPYC).", "HSE06 relaxations and responses to fields and strains, for 3 phases, in our DFT code (94 atoms): 517 s on one H200."]}